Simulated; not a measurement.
{"formula": "Ce2Pt8P", "space_group": "Amm2", "property": "relaxed structure and formation energy", "method": {"name": "r²SCAN", "program": "our DFT code", "known_error": "On alloys and other crystals with few anions or none in our tests, it missed measured formation enthalpies by 0.05 eV per atom and volumes by 1.5% on average."}, "notes": ["A learned potential took the relaxation's first steps, and DFT finished it. No distortion of lower symmetry was looked for, except any that an order of spins or orbitals brings, so the crystal may be unstable against one.", "The values with spin–orbit coupling rest on a further run, with no atom moved and the spins started along c. All the others leave it out. In our tests on six compounds, our DFT code and VASP differed by 0.01 eV per atom on average in the coupling's effect on the formation energy.", "The hull is built from a list of measured and predicted phases of these elements, in the same method. Most of those were relaxed by a learned potential and then loosely by DFT, which in a few left the potential's cell as it was.", "In our tests the cohesive energies of 22 transition metals missed by 0.4 eV per atom on average, and a compound carries its elements' errors in proportion.", "The states at the Fermi level are averaged over about 0.1 eV.", "A label such as Pt1 counts that element's sites, in the structure's order.", "The formation energy is relative to fcc Ce, fcc Pt and black P (measured enthalpies usually start from red P or else from white P, which lies higher).", "Our list of phases has no other structure of this formula, so none was compared.", "r²SCAN leaves the 4f electron of trivalent Ce at the Fermi level, which can make an insulator a metal. A partly filled 4f shell has several states in r²SCAN, and a calculation can end in one that is up to 0.1 eV per atom above the lowest.", "r²SCAN can give a metal moments that are too large, or that the real one lacks, and can choose the wrong order.", "The moment on Ce is the spin alone, without the orbital moment, which opposes the spin and is usually larger."], "caution": "Some of these results are doubtful; see the notes after them.", "values": {"formation_energy_eV_per_atom": -0.987, "energy_above_hull_meV_per_atom": 0, "cohesive_energy_eV_per_atom": 6.15, "band_gap_eV": 0.0, "states_at_fermi_level_per_eV_per_atom": 0.68, "unenhanced_sommerfeld_coefficient_mJ_per_K2_per_mol_of_atoms": 1.6, "density_g_per_cm3": 15.38, "volume_Å3_per_atom": 18.38, "magnetic_order": "ferromagnetic", "kind_of_order_is_decided_in_this_method": false, "net_moment_μB_per_formula_unit": 1.84, "formation_energy_with_spin_orbit_eV_per_atom": -0.952, "band_gap_with_spin_orbit_eV": 0.0, "states_at_fermi_level_with_spin_orbit_per_eV_per_atom": 0.61, "dimensions_of_bonding": 3, "is_polar": true, "nearest_neighbours_Å": {"Pt–P": 2.21, "Pt–Pt": 2.66, "Ce–Pt": 3.01}, "neighbours": {"Ce": "15 Pt at 3.01 to 3.52 Å and 2 P at 3.38 Å", "Pt1": "2 P at 2.44 Å (122° apart), 6 Pt (4 at 2.87 and 2 at 2.94 Å) and 4 Ce (2 at 3.43 and 2 at 3.52 Å) [2 more Pt at 3.51 Å]", "Pt2": "1 P at 2.21 Å, 4 Pt (2 at 2.77 and 2 at 2.94 Å) and 4 Ce at 3.14 Å", "Pt3": "8 Pt (2 at 2.66, 4 at 2.67 and 2 at 3.21 Å) and 3 Ce (1 at 3.01, 1 at 3.03 and 1 at 3.05 Å)", "Pt4": "1 P at 2.26 Å, 7 Pt at 2.66 to 2.87 Å and 4 Ce (2 at 3.44 and 2 at 3.48 Å)", "Pt5": "8 Pt at 2.67 to 2.81 Å and 4 Ce (2 at 3.29 and 2 at 3.40 Å) [icosahedron]", "P": "5 Pt (1 at 2.21, 2 at 2.26 and 2 at 2.44 Å) and 4 Ce at 3.38 Å"}, "lowest_mixture_of_other_formulas": [{"formula": "CePt5", "space_group": "P6/mmm", "share_of_atoms": 0.545, "formation_energy_eV_per_atom": -0.792, "structure_is_from": "the Materials Project"}, {"formula": "CePt3P", "space_group": "P4/nmm", "share_of_atoms": 0.455, "formation_energy_eV_per_atom": -1.115, "structure_is_by_analogy": true}], "energy_above_that_mixture_meV_per_atom": -48}, "structure": {"cell": {"a": 4.272, "b": 17.46, "c": 5.42}, "sites": [["Ce", "4d", 0, 0.1244, 0], ["Pt", "2a", 0, 0, 0.4898], ["Pt", "2b", 0.5, 0, 0.8636], ["Pt", "4d", 0, 0.2008, 0.5024], ["Pt", "4e", 0.5, 0.1097, 0.4949], ["Pt", "4e", 0.5, 0.247, 0.7592], ["P", "2b", 0.5, 0, 0.2717]], "relaxed_in": "r²SCAN", "before_relaxation": {"source": "a calculated one from the Materials Project", "space_group": "Amm2", "cell": {"a": 4.274, "b": 17.464, "c": 5.425}, "sites": [["Ce", "4d", 0, 0.1243, 0], ["Pt", "2a", 0, 0, 0.4901], ["Pt", "2b", 0.5, 0, 0.8636], ["Pt", "4d", 0, 0.2007, 0.5022], ["Pt", "4e", 0.5, 0.1097, 0.4946], ["Pt", "4e", 0.5, 0.247, 0.7587], ["P", "2b", 0.5, 0, 0.2717]]}}, "notes_on_the_results": {"notes": ["The relaxed crystal is itself among the listed phases, one from the Materials Project, and the Materials Project or the COD lists a sample in its space group.", "The magnetic order is undecided, since the lowest states are too close to rank with confidence."]}, "run_times": {"relaxation_and_ground_state": ["Our DFT code, r²SCAN single point, 2 runs (11 atoms): 92 s (240 k-points, light settings) and 3.2 min (48 k-points, spin-polarised) on 4 vCPUs (AMD EPYC).", "Our DFT code, r²SCAN single point, 15 runs (spin-polarised): from 90 s (11 atoms, 240 k-points, light settings) to 28 min (22 atoms, 216 k-points) on 16 vCPUs (AMD EPYC), summing to 2.1 h.", "Our DFT code, r²SCAN single point, 2 runs (22 atoms, 120 k-points, spin-polarised, light settings): 7.9 to 13 min each on 32 vCPUs (AMD EPYC).", "Our DFT code, r²SCAN relaxation (11 atoms, 224 k-points, spin-polarised, 7 steps): 6.4 min on 16 vCPUs (AMD EPYC).", "Our DFT code, r²SCAN single point, with its SCF unconverged (22 atoms, 120 k-points, spin-polarised, light settings): 30 min on 16 vCPUs (Intel Xeon).", "Our DFT code, r²SCAN single point with band energies (11 atoms, 432 k-points, bands at 182 k-points, spin-polarised): 8.0 min on 16 vCPUs (AMD EPYC).", "Our DFT code, r²SCAN single point with density of states (11 atoms, 96 k-points, 768-point k-mesh for the density of states, spin-polarised): 2.7 min on 16 vCPUs (AMD EPYC).", "Our DFT code, r²SCAN+SOC single point with density of states (11 atoms, 96 k-points, 768-point k-mesh for the density of states): 20 min on 16 vCPUs (AMD EPYC).", "Together these used 63 vCPU-hours."]}}